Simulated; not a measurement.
{"material": "ZrO2 with Y on 6.25% of the cation sites and compensating vacancies on 1.56% of the O sites, as a (001) film at +1% biaxial strain", "series": ["Fluorite oxides with 2 Y on cation sites and 1 anion vacancy, in a cell of 32 formula units, as a (001) film at +1% strain: the host changes", "ZrO2 with 2 X on cation sites and 1 anion vacancy, in a cell of 32 formula units, as a (001) film at +1% strain: the element X changes", "ZrO2 with 2 Y on cation sites and 1 anion vacancy, in a cell of 32 formula units, as a (001) film: the strain changes"], "method": "Plane-wave PAW DFT in our DFT code, with static nuclei, in a neutral periodic cell of 32 formula units, Zr30Y2O63. Structures were searched with the learned potential PET-MAD, which also proposed the steps, and relaxed on r²SCAN+rVV10's forces at the k-point (¼, ¼, ¼). Values in r²SCAN, PBEsol and LDA are each relaxed again in that functional, on its own lattice, and HSE06's are single points on the r²SCAN+rVV10 structures. Energies, gaps and charges are taken on four k-points that include Γ, after a search for lower electronic states, which also tries spin in the main method, and in the others if the gap is narrow. A gap is between the last filled and the first empty level there, a defect's included. The smooth cutoff is centred at 570 eV, or 510 eV in HSE06. The film is a bulk cell with no surfaces, whose plane is held at this strain from the same composition's stress-free polar phase (positive is tensile). It can stretch and shear out of that plane. The polar phase's long axis is a, its polar and spacer layers alternate along b, and its polar axis is c. Space groups are those of the pure oxides. Each phase was tested for a plateau by relaxing its atoms further, towards 0.001 eV/Å, and then its cell if they moved, and any fall of over 0.5 meV per formula unit was kept. The cations are in one fixed quasi-random arrangement. Coordinations are Hoppe's effective ones, with their weighted bond lengths. PET-MAD tried each compensating vacancy or guest anion on each site in turn, separately in each stress-free phase. The search for the tetragonal phase leans against forms in which Hf and Zr lose their eighth bond, and of two searches for a sevenfold phase, one that keeps it whole is preferred to one that half collapses. Each rival phase is clamped to the same plane, in the lowest of the orientations that fit it best. The polar phase has the film's named orientation, and is listed again in its own lowest one, which is the fair match for its rivals. Lattices are in the first one's axes. The orientations that are tried follow the pure phase's shape and symmetry, so with dopants or vacancies an untried one can lie lower. The other methods keep the main one's orientations, which needn't be their lowest, as the functionals differ in how far they favour a denser one. A phase that wasn't found may last in an orientation that fits less well. Two cells' levels are lined up by the mean electrostatic potential at their O atoms. There is no vibrational, surface or interface energy.", "known_errors": ["The checks against measurements give mean differences, for r²SCAN+rVV10 unless another method is named. Our marks were set beforehand. A value's is in brackets, and changes between compositions or stresses have to be within 50% of their size, with 80% going the right way.", "The polar phase's lattice constants, against measured ones of HfO2 with Ce, Y or Zr and of ZrO2: 0.6% off on 16 values (mark 1%). This met our marks.", "The HSE06 gap, against a film of Hf0.5Zr0.5O2: 6% too high on 1 value (mark 10%). This met our marks.", "The tetragonal phase's energy over the monoclinic's at 0 K, against the heats of that change in hot HfO2 and ZrO2: 28% too high on 2 values (mark 30%); the change is 98% off. This missed our marks.", "Whether the dopants with which one lab found a high remanent polarisation (Y, La, Sr, Ba, Nd, Sm and Er) favour polar over monoclinic HfO2, at 6.25%, more than those with a low one (Al, Ga, In, Mg, Co and Ni): 42 of 42 pairs go the right way. This met our marks. The order within either group wasn't tested.", "Which way HfO2's phases move with more Y, Sr, Ba, Mg or Ce, against experiment: 5 of 6 go the right way. This met our marks. The wrong one is Mg's.", "Other dopants weren't checked, nor the effects of vacancies or strain.", "VASP's r²SCAN+rVV10 differs by 6% on 23 energies (of 36 meV per formula unit on average).", "In undoped crystals, on 33 energies (of 47 meV per formula unit on average), the differences from the RPA are 6% for r²SCAN+rVV10, 33% for r²SCAN, 13% for PBEsol, 35% for LDA and 50% for HSE06.", "A doped cell's stress-free phases are searched twice, the second time harder. So a lower form may remain.", "Another quasi-random arrangement of the dopants changed 84 energies between phases by 24% on average, and 28 meV per formula unit at most."], "energy_over_the_polar_phase_meV_per_formula_unit": {"monoclinic (P2₁/c)": {"r²SCAN+rVV10": -23.7, "r²SCAN": -37.0, "PBEsol": -41.9, "LDA": -30.2, "HSE06": -49.2, "methods_agree_on_the_sign": "yes"}, "antipolar orthorhombic (Pbca)": {"r²SCAN+rVV10": -12.2, "r²SCAN": -7.5, "PBEsol": -10.0, "LDA": -12.7, "HSE06": -4.9, "methods_agree_on_the_sign": "yes"}, "tetragonal (P4₂/nmc)": {"r²SCAN+rVV10": 15.7, "r²SCAN": 15.0, "PBEsol": 18.0, "LDA": 8.8, "HSE06": 21.7, "methods_agree_on_the_sign": "yes"}, "best-oriented polar": {"r²SCAN+rVV10": -5.3, "r²SCAN": -5.2, "PBEsol": -4.9, "LDA": -4.9, "HSE06": -5.8, "methods_agree_on_the_sign": "yes"}}, "lowest_of_these": {"r²SCAN+rVV10": "monoclinic", "r²SCAN": "monoclinic", "PBEsol": "monoclinic", "LDA": "monoclinic", "HSE06": "monoclinic"}, "changes": {"from": "ZrO2 with Y on 6.25% of the cation sites and compensating vacancies on 1.56% of the O sites, as a (001) film at 0% biaxial strain", "the monoclinic (P2₁/c) phase's energy over that of the polar phase in the film's named orientation, in meV per formula unit": {"r²SCAN+rVV10": -5.6, "r²SCAN": -4.5, "PBEsol": -6.3, "LDA": -7.8, "HSE06": -5.3, "methods_agree_on_the_sign": "yes"}, "the antipolar orthorhombic (Pbca) phase's energy over that of the polar phase in the film's named orientation, in meV per formula unit": {"r²SCAN+rVV10": -5.0, "r²SCAN": -4.3, "PBEsol": -4.9, "LDA": -5.3, "HSE06": -4.0, "methods_agree_on_the_sign": "yes"}, "the tetragonal (P4₂/nmc) phase's energy over that of the polar phase in the film's named orientation, in meV per formula unit": {"r²SCAN+rVV10": 7.6, "r²SCAN": 2.5, "PBEsol": 8.4, "LDA": 13.4, "HSE06": 6.7, "methods_agree_on_the_sign": "yes"}, "the best-oriented polar phase's energy over that of the polar phase in the film's named orientation, in meV per formula unit": {"r²SCAN+rVV10": -5.3, "r²SCAN": -5.2, "PBEsol": -4.9, "LDA": -4.9, "HSE06": -5.8, "methods_agree_on_the_sign": "yes"}, "the polar phase's gap, in eV": {"r²SCAN+rVV10": -0.01, "r²SCAN": 0.0, "PBEsol": 0.0, "LDA": -0.02, "HSE06": -0.02, "methods_agree_on_the_sign": "too close to tell"}, "the polar phase's last filled and first empty levels, in eV": {"HSE06": [-0.01, -0.03]}}, "phases": {"polar orthorhombic (Pca2₁)": {"search": "PET-MAD relaxed 17 starts, of which 17 kept this phase, and r²SCAN+rVV10 refined 1.", "r²SCAN+rVV10": {"a_b_c_A": [5.333, 5.127, 5.08], "angles_deg": [89.7, 90.0, 90.0], "volume_per_cation_site_A3": 34.73, "by_element": {"Y": {"coordination": 6.4, "bond_A": 2.269, "bader_charge_e": 2.24}, "Zr": {"coordination": 6.6, "bond_A": 2.15, "bader_charge_e": 2.69}, "O": {"coordination": 3.4, "bond_A": 2.154, "bader_charge_e": -1.35}}, "mean_anion_shifts_from_fluorite_A": {"tetragonal_along_a": 0.356, "polar_along_c": 0.26, "antipolar_along_c": 0.256}, "mean_stress_in_the_plane_GPa": 4.1, "rms_shift_from_the_pure_phase_A": 0.1}, "r²SCAN": {"a_b_c_A": [5.349, 5.138, 5.096], "angles_deg": [89.7, 90.0, 90.0]}, "PBEsol": {"a_b_c_A": [5.318, 5.116, 5.067], "angles_deg": [89.7, 90.0, 90.0]}, "LDA": {"a_b_c_A": [5.273, 5.082, 5.025], "angles_deg": [89.7, 90.0, 90.0]}, "gap_eV": {"r²SCAN+rVV10": 3.72, "r²SCAN": 3.8, "PBEsol": 3.34, "LDA": 3.3, "HSE06": 4.82}, "lowest_sites_found": [{"what": "anion vacancy", "bonded_sites": ["Y", "Zr", "Zr"], "nearest_dopant_A": 2.1}]}, "monoclinic (P2₁/c)": {"search": "PET-MAD relaxed 22 starts, of which 22 kept this phase, and r²SCAN+rVV10 refined 4.", "r²SCAN+rVV10": {"a_b_c_A": [5.333, 5.127, 5.27], "angles_deg": [98.8, 90.1, 90.0], "volume_per_cation_site_A3": 35.6, "by_element": {"Y": {"coordination": 6.8, "bond_A": 2.277, "bader_charge_e": 2.25}, "Zr": {"coordination": 6.6, "bond_A": 2.145, "bader_charge_e": 2.68}, "O": {"coordination": 3.4, "bond_A": 2.151, "bader_charge_e": -1.35}}, "mean_stress_in_the_plane_GPa": 2.7}, "r²SCAN": {"a_b_c_A": [5.349, 5.138, 5.302], "angles_deg": [99.0, 90.1, 90.0]}, "PBEsol": {"a_b_c_A": [5.318, 5.116, 5.273], "angles_deg": [99.2, 90.1, 90.0]}, "LDA": {"a_b_c_A": [5.273, 5.082, 5.224], "angles_deg": [99.1, 90.1, 90.0]}, "gap_eV": {"r²SCAN+rVV10": 4.06, "r²SCAN": 4.12, "PBEsol": 3.64, "LDA": 3.59, "HSE06": 5.17}, "last_filled_and_first_empty_levels'_shifts_from_the_polar_phase_eV": {"HSE06": [-0.07, 0.28]}, "lowest_sites_found": [{"what": "anion vacancy", "bonded_sites": ["Zr", "Zr", "Zr"], "nearest_dopant_A": 3.6}]}, "antipolar orthorhombic (Pbca)": {"search": "PET-MAD relaxed 18 starts, of which 18 kept this phase, and r²SCAN+rVV10 refined 2.", "r²SCAN+rVV10": {"a_b_c_A": [5.333, 5.127, 5.015], "angles_deg": [90.0, 90.3, 90.0], "volume_per_cation_site_A3": 34.28, "by_element": {"Y": {"coordination": 6.4, "bond_A": 2.264, "bader_charge_e": 2.24}, "Zr": {"coordination": 6.7, "bond_A": 2.153, "bader_charge_e": 2.69}, "O": {"coordination": 3.4, "bond_A": 2.155, "bader_charge_e": -1.35}}, "mean_stress_in_the_plane_GPa": 2.9}, "r²SCAN": {"a_b_c_A": [5.349, 5.138, 5.028], "angles_deg": [90.0, 90.3, 90.0]}, "PBEsol": {"a_b_c_A": [5.318, 5.116, 5.005], "angles_deg": [90.0, 90.3, 90.0]}, "LDA": {"a_b_c_A": [5.273, 5.082, 4.969], "angles_deg": [90.0, 90.3, 90.0]}, "gap_eV": {"r²SCAN+rVV10": 3.86, "r²SCAN": 3.93, "PBEsol": 3.45, "LDA": 3.42, "HSE06": 4.96}, "last_filled_and_first_empty_levels'_shifts_from_the_polar_phase_eV": {"HSE06": [-0.11, 0.02]}, "lowest_sites_found": [{"what": "anion vacancy", "bonded_sites": ["Y", "Zr", "Zr"], "nearest_dopant_A": 2.0}]}, "tetragonal (P4₂/nmc)": {"search": "PET-MAD relaxed 17 starts, of which 17 kept this phase, and r²SCAN+rVV10 refined 2.", "r²SCAN+rVV10": {"a_b_c_A": [5.333, 5.127, 5.072], "angles_deg": [90.5, 89.7, 90.0], "volume_per_cation_site_A3": 34.67, "by_element": {"Y": {"coordination": 7.5, "bond_A": 2.326, "bader_charge_e": 2.27}, "Zr": {"coordination": 6.2, "bond_A": 2.146, "bader_charge_e": 2.69}, "O": {"coordination": 3.2, "bond_A": 2.154, "bader_charge_e": -1.35}}, "mean_stress_in_the_plane_GPa": 5.5, "rms_shift_from_the_pure_phase_A": 0.12, "share_of_Hf_and_Zr_with_eight_bonds_of_those_that_vacancies_allow": 0.95}, "r²SCAN": {"a_b_c_A": [5.349, 5.138, 5.132], "angles_deg": [91.0, 86.7, 90.0]}, "PBEsol": {"a_b_c_A": [5.318, 5.116, 5.058], "angles_deg": [90.6, 89.7, 90.0]}, "LDA": {"a_b_c_A": [5.273, 5.082, 5.012], "angles_deg": [90.5, 89.8, 90.0]}, "gap_eV": {"r²SCAN+rVV10": 4.43, "r²SCAN": 4.48, "PBEsol": 3.98, "LDA": 3.98, "HSE06": 5.52}, "last_filled_and_first_empty_levels'_shifts_from_the_polar_phase_eV": {"HSE06": [-0.1, 0.59]}, "lowest_sites_found": [{"what": "anion vacancy", "bonded_sites": ["Zr", "Zr", "Zr", "Zr"], "nearest_dopant_A": 4.1}]}, "best-oriented polar": {"search": "PET-MAD relaxed 18 starts, of which 18 kept this phase, and r²SCAN+rVV10 refined 2.", "r²SCAN+rVV10": {"a_b_c_A": [5.333, 5.127, 5.052], "angles_deg": [89.7, 90.2, 90.0], "volume_per_cation_site_A3": 34.54, "by_element": {"Y": {"coordination": 6.4, "bond_A": 2.265, "bader_charge_e": 2.24}, "Zr": {"coordination": 6.6, "bond_A": 2.147, "bader_charge_e": 2.69}, "O": {"coordination": 3.4, "bond_A": 2.151, "bader_charge_e": -1.35}}, "mean_stress_in_the_plane_GPa": 2.3}, "r²SCAN": {"a_b_c_A": [5.349, 5.138, 5.066], "angles_deg": [89.7, 90.2, 90.0]}, "PBEsol": {"a_b_c_A": [5.318, 5.116, 5.04], "angles_deg": [89.7, 90.2, 90.0]}, "LDA": {"a_b_c_A": [5.273, 5.082, 5.003], "angles_deg": [89.7, 90.2, 90.0]}, "gap_eV": {"r²SCAN+rVV10": 3.75, "r²SCAN": 3.82, "PBEsol": 3.36, "LDA": 3.33, "HSE06": 4.86}, "last_filled_and_first_empty_levels'_shifts_from_the_polar_phase_eV": {"HSE06": [-0.01, 0.02]}}, "non-polar orthorhombic (Pbcn)": {"not_found": "It wasn't found without stress, so it wasn't tried as a film."}}, "r²SCAN+rVV10_structure_of_the_polar_phase": {"cell_A": [[10.667, 0.0, 0.0], [0.0, 10.254, 0.0], [0.004, 0.05, 10.161]], "fractional_positions": {"Y": "0.0115 0.0045 0.0030; 0.2340 0.5151 0.2586", "Zr": "0.0144 0.0086 0.4984; 0.9832 0.2451 0.2502; 0.9823 0.2427 0.7505; 0.0150 0.5081 0.0006; 0.0143 0.5077 0.5032; 0.9852 0.7424 0.2492; 0.9840 0.7403 0.7501; 0.2349 0.0110 0.2531; 0.2328 0.0045 0.7454; 0.2587 0.2313 0.9813; 0.2635 0.2411 0.5014; 0.2350 0.5078 0.7504; 0.2648 0.7428 0.9989; 0.2651 0.7455 0.5029; 0.5150 0.0073 0.0025; 0.5159 0.0051 0.5032; 0.5022 0.2370 0.2584; 0.4866 0.2423 0.7510; 0.5135 0.5093 0.9961; 0.5119 0.5115 0.4959; 0.4851 0.7448 0.2487; 0.4853 0.7418 0.7502; 0.7406 0.0066 0.2499; 0.7351 0.0074 0.7521; 0.7645 0.2439 0.0004; 0.7664 0.2425 0.5016; 0.7336 0.5112 0.2494; 0.7332 0.5080 0.7475; 0.7667 0.7393 0.9958; 0.7658 0.7434 0.5001", "O": "0.1447 0.1495 0.1267; 0.1135 0.1455 0.3745; 0.1350 0.1411 0.6222; 0.1195 0.1466 0.8673; 0.0707 0.4037 0.1745; 0.1742 0.4047 0.4409; 0.0651 0.4101 0.6849; 0.1863 0.4093 0.9351; 0.1295 0.6536 0.1226; 0.1118 0.6460 0.3796; 0.1378 0.6415 0.6262; 0.1134 0.6376 0.8735; 0.0717 0.9110 0.1959; 0.1869 0.9147 0.4346; 0.0670 0.9064 0.6762; 0.1865 0.9029 0.9194; 0.3879 0.1404 0.1242; 0.3685 0.1118 0.3748; 0.3883 0.1105 0.6244; 0.3649 0.1007 0.8726; 0.4148 0.3571 0.4003; 0.3169 0.3402 0.6778; 0.4262 0.3437 0.9270; 0.3881 0.6108 0.1239; 0.3687 0.6213 0.3808; 0.3859 0.6065 0.6271; 0.3635 0.6094 0.8746; 0.3226 0.8527 0.1714; 0.4329 0.8480 0.4255; 0.3211 0.8424 0.6764; 0.4369 0.8411 0.9281; 0.6404 0.1412 0.1286; 0.6184 0.1397 0.3808; 0.6381 0.1425 0.6291; 0.6099 0.1419 0.8792; 0.5555 0.4063 0.1710; 0.6716 0.4012 0.4198; 0.5652 0.4054 0.6701; 0.6776 0.4060 0.9224; 0.6355 0.6420 0.1243; 0.6133 0.6426 0.3739; 0.6345 0.6410 0.6225; 0.6150 0.6424 0.8728; 0.5681 0.9130 0.1807; 0.6834 0.9070 0.4272; 0.5680 0.9074 0.6781; 0.6814 0.9096 0.9303; 0.8826 0.1166 0.1313; 0.8642 0.1082 0.3786; 0.8871 0.1083 0.6258; 0.8575 0.1140 0.8728; 0.8140 0.3482 0.1764; 0.9272 0.3453 0.4265; 0.8173 0.3444 0.6748; 0.9330 0.3408 0.9294; 0.8843 0.6077 0.1244; 0.8613 0.6080 0.3744; 0.8849 0.6087 0.6250; 0.8620 0.5997 0.8738; 0.8214 0.8453 0.1718; 0.9319 0.8422 0.4286; 0.8158 0.8422 0.6771; 0.9275 0.8298 0.9215"}}, "notes_on_the_results": {"doubts": ["Of the Hf and Zr that could have eight bonds in the tetragonal cell, fewer keep them in r²SCAN (23%) than in r²SCAN+rVV10 (95%). So that cell has distorted there, and part of the difference between the functionals is one of structure."]}, "run_times": ["one phase's search with PET-MAD, and its r²SCAN+rVV10 relaxations in our DFT code, 5 runs (95 atoms): 616 to 1,074 s each on 4 vCPUs (AMD EPYC).", "one phase's search with PET-MAD, and its r²SCAN+rVV10 relaxations in our DFT code, 5 runs (95 atoms): 674 to 1,140 s each on 8 vCPUs (AMD EPYC).", "tighter r²SCAN+rVV10 relaxations of the phases in our DFT code, 6 runs (95 atoms): 36 to 244 s each on 8 vCPUs (AMD EPYC, Intel Xeon).", "one phase's r²SCAN+rVV10 relaxations in our DFT code as a clamped film, with starts and steps from PET-MAD, 5 runs (95 atoms): 198 to 602 s each on 8 vCPUs (AMD EPYC, Intel Xeon).", "r²SCAN+rVV10 single points in our DFT code, with a search for lower electronic states and Bader charges (95 atoms): 2,641 s on 8 vCPUs (Intel Xeon).", "the phases, bands and saddle relaxed again in r²SCAN, in our DFT code, with steps from PET-MAD (95 atoms): 1,700 s on 8 vCPUs (AMD EPYC).", "tighter r²SCAN relaxations of the phases in our DFT code (95 atoms): 245 s on 8 vCPUs (AMD EPYC).", "r²SCAN single points in our DFT code, with a search for lower electronic states (95 atoms): 620 s on 8 vCPUs (AMD EPYC).", "the phases, bands and saddle relaxed again in PBEsol, in our DFT code, with steps from PET-MAD (95 atoms): 1,248 s on 8 vCPUs (AMD EPYC).", "tighter PBEsol relaxations of the phases in our DFT code (95 atoms): 292 s on 8 vCPUs (Intel Xeon).", "PBEsol single points in our DFT code, with a search for lower electronic states (95 atoms): 212 s on 8 vCPUs (Intel Xeon).", "the phases, bands and saddle relaxed again in LDA, in our DFT code, with steps from PET-MAD (95 atoms): 4,071 s on 8 vCPUs (Intel Xeon).", "tighter LDA relaxations of the phases in our DFT code (95 atoms): 410 s on 8 vCPUs (Intel Xeon).", "LDA single points in our DFT code, with a search for lower electronic states (95 atoms): 367 s on 8 vCPUs (Intel Xeon).", "HSE06 single points in our DFT code, with a search for lower electronic states (95 atoms): 1,784 s on 16 vCPUs (AMD EPYC).", "HSE06 single points in our DFT code, with a search for lower electronic states (95 atoms): 12 s on one H100."]}